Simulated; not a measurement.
{"fragment": "cyclo[CH2CH2CHCHCH2CHCHCH]", "formula": "C8H11", "face": "IrAl(110)", "about": "Part of a network of reactions for the thermal atomic layer deposition of IrAl on itself. The slab was cut from the crystal at rev-vdW-DF2's lattice (a = 3.006 Å), and is 6.5 Å thick, with its lowest 50% of atoms held and Al and Ir outermost. In rev-vdW-DF2 it had the lowest surface energy, by only 1 to 3%, of 8 endings of 5 low-index faces that aren't polar, each in its smallest cell, at chemical potentials midway between those of the film's equilibria with its two neighbouring solids. In rev-vdW-DF2's tests of this slab with Cl, CO and an adatom, a finer k-mesh than the energies' moved an energy of adsorption by up to 0.04 eV (2.2%), a wider cell (where the site was the same) by 0.02 eV (1.0%), and more held layers by 0.08 eV (4.1%), where the percentages are of those energies' mean size.", "method": "Plane-wave PAW DFT. rev-vdW-DF2 made the structures and vibrations, from starts that learned potentials proposed, and r²SCAN+rVV10, optB88-vdW and RPBE are single points on those structures. optB88-vdW is close kin to rev-vdW-DF2, so their agreement shows little, and RPBE has no dispersion, so it binds large fragments too weakly. A star marks what is adsorbed. Each fragment is alone in its cell on a clean face, where a film that grows is crowded and rough. Energies are electronic, with no zero-point energy unless they say so. The slab is Al32Ir32, with its lowest 32 atoms held, in a cell of 1.02 nm² by 22.5 Å, with a dipole correction. Its k-mesh is 2×2 shifted for structures and 3×3 for energies, which are extrapolated from a Gaussian smearing of 0.2 eV. Each energy had a search for lower electronic states. rev-vdW-DF2's also tested for a magnet, and the other methods have spin only where it found one. Free molecules and solids were relaxed in rev-vdW-DF2 too, in cells and meshes of their own, and each method has one cutoff for them and the slab. Atoms count as bonded within 1.22 times the sum of their covalent radii plus 0.1 Å, and hollows of different stacking aren't told apart. Wavenumbers are with the slab held still, so by the reduced mass the stretch of a bond to one of its atoms is too low, by up to about half where that atom is much the lighter.", "search": "The learned potential PET-MAD relaxed 112 starts, which were made by docking it at random sites. It then tried 96 changes to the lowest. Another learned potential relaxed 144 more starts. DFT relaxed 5 of the proposed structures.", "known_errors": ["Against 9 binding energies of H, O and small molecules on Ru, Rh and Ir, derived from measurements, the mean absolute error was 0.33 eV (29% of the mean size) in rev-vdW-DF2, 0.49 (43%) in r²SCAN+rVV10, 0.33 (29%) in optB88-vdW and 0.29 (25%) in RPBE. In rev-vdW-DF2, all of them were too strong. RPBE's error is mostly that of NH₃ and two alkanes, which it binds too weakly or not at all. In rev-vdW-DF2, 7 differences between them of over 0.2 eV (0.61 on average) were 25% off, and 100% had the right sign. So rev-vdW-DF2 missed our pass mark (0.2 eV and 25%, with differences under 50% off and 85% right in sign). Trends between faces are barely tested. No measured case had a halogen, a precursor or a large ligand, or was on Mo or a compound.", "A random 75 early fragments were searched again, about three times as hard and from another seed. In rev-vdW-DF2 that found a state over 0.1 eV lower (3% of a mean formation energy) in 6 of them, by at most 0.8 eV. The larger ones among them had had about 50 to 65 starts on PET-MAD, where later ones have 112."], "first_starts_that_became_something_else_on_PET-MAD": {"cyclo[CCH2CHCHCHCH2CH2CH]* + H*": 2, "cyclo[CCH2CH2CHCHCHCH2CH]* + H*": 1, "cyclo[CCHCH2CH2CHCHCH2CH]* + H*": 1, "[CH]1[CH][CH]2[CH2][CH]2[CH][CH2][CH2]1*": 1, "others": 1}, "formation_energy_eV": {"reaction": "8 CH4(g) → cyclo[CH2CH2CHCHCH2CHCHCH]* + 10.5 H2(g)", "rev-vdW-DF2": 6.94, "r²SCAN+rVV10": 7.61, "optB88-vdW": 7.09, "RPBE": 9.87, "range": "2.93 eV, 37% of their mean size (0.67 eV without RPBE)", "signs": "agree"}, "in_rev-vdW-DF2": {"bonded": "C to 1 Al and 1 Ir; C to 1 Ir (×3); C to 1 Al", "bonds_to_the_slab_Å": {"C1–Ir(s)": [2.25], "C1–Al(s)": [2.54], "C3–Ir(s)": [2.18], "C8–Ir(s)": [2.23], "C10–Ir(s)": [2.27], "C18–Al(s)": [2.12]}, "own_bonds_Å": {"C1–C3": 1.45, "C3–C5": 1.52, "C5–C8": 1.52, "C8–C10": 1.43, "C10–C12": 1.52, "C12–C15": 1.53, "C1–C18": 1.51, "C15–C18": 1.54}, "bader_charge_e": -0.84, "bader_charges_e": {"C1": -0.22, "C3": -0.08, "C5": 0.05, "C8": -0.1, "C10": -0.14, "C12": 0.03, "C15": 0.06, "C18": -0.48}, "work_function_eV": {"clean": 5.22, "with_it": 4.04}, "d_band_centre_of_the_bonded_atoms_when_clean_eV": -1.69, "largest_move_of_a_slab_atom_Å": 0.23, "poses_and_their_eV_above_it_on_the_structures_mesh": [["C to 1 Al and 1 Ir; C to 1 Ir (×3); C to 1 Al", 0.0], ["C to 1 Ir (×4); C to 1 Al", 0.03], ["C to 1 Ir (×3); C to 1 Al and 1 Ir (×2)", 0.14], ["C to 1 Al and 1 Ir (×2); C to 1 Ir (×2); C to 2 Al and 1 Ir", 0.32], ["C to 1 Al and 1 Ir (×3); C to 1 Ir (×2)", 0.53]], "structure_Å": "C1 0.00 0.00 1.74; H2 -0.43 -0.99 1.97; C3 -0.94 1.05 2.06; H4 -1.88 0.63 2.46; C5 -0.68 2.40 2.71; H6 -1.67 2.89 2.76; H7 -0.40 2.23 3.77; C8 0.28 3.42 2.12; H9 -0.06 4.44 2.36; C10 1.70 3.29 2.08; H11 2.21 4.26 2.15; C12 2.58 2.24 2.75; H13 2.84 2.67 3.74; H14 3.55 2.20 2.21; C15 2.12 0.80 2.98; H16 1.39 0.77 3.82; H17 3.01 0.25 3.34; C18 1.51 0.00 1.82; H19 1.81 -1.06 1.98; Al(s) -0.09 -1.64 -0.19; Ir(s) -0.94 0.87 -0.11; Ir(s) 0.86 3.34 -0.02; Al(s) 1.77 0.92 -0.07"}, "run_times": ["a search for a fragment's poses with the learned potential PET-MAD (83 atoms): 415 s on 16 vCPUs (AMD EPYC).", "relaxations with a learned potential, and not DFT (83 atoms): 20 s on one shared H100.", "rev-vdW-DF2 relaxation of a slab, 6 runs (64 to 83 atoms): 18 to 106 s each on 16 vCPUs (AMD EPYC, Intel Xeon).", "rev-vdW-DF2 single point on a slab, with a search for lower electronic states, 4 runs (64 to 83 atoms): 18 to 277 s each on 16 vCPUs (AMD EPYC, Intel Xeon).", "r²SCAN+rVV10 single point on a slab, with a search for lower electronic states, 2 runs (64 to 83 atoms): 67 to 81 s each on 16 vCPUs (AMD EPYC).", "optB88-vdW single point on a slab, with a search for lower electronic states, 2 runs (64 to 83 atoms): 24 to 48 s each on 16 vCPUs (AMD EPYC, Intel Xeon).", "RPBE single point on a slab, with a search for lower electronic states, 2 runs (64 to 83 atoms): 18 to 23 s each on 16 vCPUs (AMD EPYC).", "rev-vdW-DF2 force constants of an adsorbate by finite differences in the DFT code, 4 runs (83 atoms): 353 to 610 s each on 16 vCPUs (AMD EPYC, Intel Xeon)."]}